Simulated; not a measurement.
{"formula": "BaCuCrTe3", "space_group": "Cmcm", "property": "relaxed structure and formation energy", "method": {"name": "r²SCAN+rVV10", "program": "dft"}, "notes": ["A learned potential took the relaxation's first steps, and DFT finished it. No distortion of lower symmetry was looked for, except any that an order of spins or orbitals brings, so the crystal may be unstable against one.", "The values with spin–orbit coupling rest on a further run, with no atom moved and the spins started along c. All the others leave it out.", "The hull is built from a list of measured and predicted phases of these elements, in the same method. Most of those were relaxed by a learned potential and then loosely by DFT, which in a few left the potential's cell as it was.", "In our tests the cohesive energies of 22 transition metals missed by 0.4 eV per atom on average, and a compound carries its elements' errors in proportion.", "The states at the Fermi level are averaged over about 0.1 eV.", "A label such as Te1 counts that element's sites, in the structure's order.", "The formation energy is relative to bcc Ba, fcc Cu, antiferromagnetic bcc Cr and trigonal Te.", "Our list of phases has no other structure of this formula, so none was compared.", "r²SCAN+rVV10 can give a metal moments that are too large, or that the real one lacks, and can choose the wrong order."], "caution": "Some of these results are doubtful; see the notes after them.", "structure": {"cell": {"a": 4.264, "b": 14.19, "c": 10.842}, "sites": [["Ba", "4c", 0, 0.2416, 0.25], ["Cu", "4c", 0, 0.5381, 0.25], ["Cr", "4a", 0, 0, 0], ["Te", "4c", 0, 0.9362, 0.25], ["Te", "8f", 0, 0.3728, 0.5412]], "relaxed_in": "r²SCAN+rVV10", "before_relaxation": {"source": "a calculated one from the Open Quantum Materials Database", "space_group": "Cmcm", "cell": {"a": 4.271, "b": 14.418, "c": 10.85}, "sites": [["Ba", "4c", 0, 0.2389, 0.25], ["Cu", "4c", 0, 0.5373, 0.25], ["Cr", "4a", 0, 0, 0], ["Te", "4c", 0, 0.9346, 0.25], ["Te", "8f", 0, 0.3751, 0.5385]]}}, "values": {"formation_energy_eV_per_atom": -0.875, "energy_above_hull_meV_per_atom": 58, "cohesive_energy_eV_per_atom": 3.81, "band_gap_eV": 0.0, "states_at_fermi_level_per_eV_per_atom": 0.18, "unenhanced_sommerfeld_coefficient_mJ_per_K2_per_mol_of_atoms": 0.42, "density_g_per_cm3": 6.44, "volume_Å3_per_atom": 27.33, "magnetic_order": "ferromagnetic", "kind_of_order_is_decided_in_this_method": false, "net_moment_μB_per_formula_unit": 3.04, "formation_energy_with_spin_orbit_eV_per_atom": -0.87, "band_gap_with_spin_orbit_eV": 0.0, "states_at_fermi_level_with_spin_orbit_per_eV_per_atom": 0.17, "dimensions_of_bonding": 3, "is_polar": false, "nearest_neighbours_Å": {"Cu–Te": 2.58, "Cr–Te": 2.83, "Ba–Te": 3.49}, "neighbours": {"Ba": "8 Te (2 at 3.49, 4 at 3.51 and 2 at 3.67 Å) and 2 Cu at 3.59 Å [1 more Te at 4.33 Å]", "Cu": "4 Te (2 at 2.58 and 2 at 2.59 Å) [CuTe₄ tetrahedron, angles 106 to 122°]", "Cr": "6 Te (4 at 2.83 and 2 at 2.86 Å) [CrTe₆ octahedron, angles 82 to 98°]", "Te1": "2 Cu at 2.58 Å (112° apart), 2 Cr at 2.86 Å and 2 Ba at 3.49 Å", "Te2": "1 Cu at 2.59 Å, 2 Cr at 2.83 Å and 3 Ba (2 at 3.51 and 1 at 3.67 Å)"}, "shortest_distances_of_other_pairs_Å": {"Cu–Cr": 3.49}, "lowest_mixture_of_other_formulas": [{"formula": "CuCr2Te4", "space_group": "Fd-3m", "share_of_atoms": 0.583, "formation_energy_eV_per_atom": -0.391, "structure_is_from": "the Materials Project"}, {"formula": "BaTe", "space_group": "Fm-3m", "share_of_atoms": 0.333, "formation_energy_eV_per_atom": -2.114, "structure_is_from": "the Materials Project"}, {"formula": "Cu", "share_of_atoms": 0.083}], "energy_above_that_mixture_meV_per_atom": 58}, "notes_on_the_results": {"notes": ["Through its 8 Te, Ba shares faces with 2 Ba, edges with 4 Ba, 3 Cu and 6 Cr, and corners with 4 Cu and 4 Cr. Through its 4 Te, Cu shares edges with 3 Ba and 4 Cr, and corners with 4 Ba and 2 Cu (Cu–Te–Cu 112°). Through its 6 Te, Cr shares edges with 6 Ba, 4 Cu and 2 Cr, and corners with 4 Ba and 2 Cr (Cr–Te–Cr 143°).", "The magnetic order is undecided, since the lowest states are too close to rank with confidence.", "It has no gap, as the valence and conduction bands overlap, by at least 0.55 eV.", "With spin–orbit coupling it has no gap, as the valence and conduction bands, of both spins together, overlap by at least 0.73 eV. Without it there is none, as they overlap by at least 0.55 eV. The two overlaps come from different k-points, so a change in them needn't all be the coupling's."], "on_the_method": {"known_error": "On compounds with a large volume per atom in our tests, it missed measured formation enthalpies by 0.06 eV per atom and volumes by 1.7% on average. Its competing phases and elements may have used any of our builds. Put on one zero, their energies agreed within 0.13 meV per atom in nine of ten, but about one magnetic run in fifty ended in another state."}}, "run_times": {"relaxation_and_ground_state": ["The learned potential PET-OMat, first guess at the structure, which DFT may not use (12 atoms): 7 s on 4 vCPUs (AMD EPYC).", "r²SCAN+rVV10 single point (12 atoms, 48 k-points, spin-polarised): 18 s on 4 vCPUs (AMD EPYC).", "r²SCAN+rVV10 single point, 14 runs (spin-polarised): from 11 s (12 atoms, 162 k-points, light settings) to 55 s (24 atoms, 90 k-points, light settings) on 16 vCPUs, summing to 6.0 min.", "r²SCAN+rVV10 relaxation (12 atoms, 144 k-points, spin-polarised, 5 steps): 29 s on 16 vCPUs (AMD EPYC).", "r²SCAN+rVV10 single point with band energies, 4 runs (12 atoms, 288 k-points, spin-polarised): from 21 s (bands at 8 k-points) to 45 s (bands at 150 k-points) on 16 vCPUs (AMD EPYC), summing to 2.1 min.", "r²SCAN+rVV10 single point with density of states (12 atoms, 81 k-points, 648-point k-mesh for the density of states, spin-polarised): 19 s on 16 vCPUs (AMD EPYC).", "r²SCAN+rVV10+SOC single point with density of states (12 atoms, 81 k-points, 648-point k-mesh for the density of states): 91 s on 16 vCPUs (AMD EPYC).", "r²SCAN+rVV10+SOC single point with band energies (12 atoms, 81 k-points, bands at 17 k-points): 43 s on 16 vCPUs (AMD EPYC).", "Together these used 3.0 vCPU-hours."]}}